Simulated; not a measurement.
{"material": "amorphous Sb₉Se₉₁", "family": "infrared chalcogenide glasses", "design": {"base": "Se", "second": "Sb", "second_percent": 9, "third": null, "third_percent": 0, "fourth": null, "fourth_percent": 0}, "nominal_atomic_percent": {"Sb": 9.0, "Se": 91.0}, "method": "One cell of this glass. A learned potential (a NEP) made a melt of about 101 atoms at 1400 K. The DFT code then cooled it on r²SCAN+rVV10's own forces, from 1200 to 300 K at 14 K/ps under 0.3 GPa, at Γ, with large-core PAW datasets, a cutoff of 300 eV, a smearing of 0.15 eV, steps of 10 fs and a loose convergence of the electrons. It then relaxed the atoms and the volume at 0 K, with its usual datasets. One cell's values scatter about the glass's. The load was chosen to bring six trial glasses near their measured densities when a learned potential cooled them. So fast a quench leaves more disorder than a real glass has, and the composition may really crystallise or unmix. The DFT code calculated the cells in r²SCAN+rVV10 at Γ, without spin. A cell counts as relaxed if no force is over 0.15 eV/Å. A learned potential proposes how the ions follow a strain or a field, and directions in which it slides are pinned. That can leave one cell's modulus a fifth too high. The moduli are Voigt's averages, an upper bound. Neighbours are counted within 0.4 Å of the sum of their covalent radii but not across four-membered rings, and their means are over the atoms. The mean bond length averages each kind of bond's median. The formation energy is from the elements' crystals, in the same build and at the same cutoff but on their own k-meshes, with no correction. The electrons' responses are plain r²SCAN's. ε∞ and the Born charges are by perturbation theory, on a shifted 2×2×2 mesh. The spectrum is the DFT code's, of independent electrons on a 2×2×2 mesh, with the empty bands raised by HSE06's shift. Tauc's line is fitted where α is 100,000 to 400,000 per cm. The index is at 1550 nm, from that spectrum alone. The index leaves out the defects' absorption, below the Tauc gap or under 0.25 eV in r²SCAN. From that cut up to the foot of the range of Tauc's fit, or to 0.2 eV above the cut if that is higher, ε₂ is capped by a curve of Tauc's form, (1 − cut/E)², which is scaled to meet the spectrum there, so that ε₂ falls to zero with no step. That shape is a choice. The cut, and the share of ε₂ that the cap keeps, are the whole glass's. A nearly gapless cell's index can be a fifth from the others'. In plain r²SCAN this cell's gap is 1.40 eV at Γ, but 1.28 eV on the spectrum's mesh, so a gap at Γ overstates its band gap.", "check_against_measurements": "None of these values has been checked against measurements.", "atoms_in_the_cell": {"Sb": 10, "Se": 94}, "density_g_per_cm3": 4.367, "youngs_modulus_gpa": null, "mean_coordination": 2.096, "mean_bond_length_angstrom": 2.426, "formation_energy_ev_per_atom": 0.023, "static_dielectric_constant": 8.917, "refractive_index": 2.644, "tauc_gap_ev": null, "bulk_modulus_gpa": null, "shear_modulus_gpa": null, "electronic_dielectric_constant": 7.227, "hse06_gap_between_levels_at_gamma_ev": 1.91, "failures": [], "structure_relaxed_by_dft": {"cubic_cell_side_angstrom": 14.867, "positions_angstrom": {"Sb": [[4.873, 7.856, 12.779], [4.504, 13.924, 13.817], [7.267, 3.553, 5.367], [9.201, 8.385, 7.745], [13.791, 3.254, 9.953], [3.464, 5.876, 8.646], [12.64, 6.549, 6.47], [6.404, 7.01, 3.54], [10.184, 7.873, 2.579], [3.988, 5.49, 0.985]], "Se": [[0.853, 8.409, 8.841], [0.452, 1.605, 7.091], [3.811, 4.674, 5.308], [4.752, 1.633, 1.48], [3.927, 10.287, 12.868], [7.323, 11.281, 8.169], [0.189, 12.897, 8.03], [2.475, 3.251, 3.862], [8.23, 4.6, 9.697], [11.98, 8.675, 5.083], [14.18, 4.026, 4.177], [0.724, 6.715, 5.476], [11.746, 11.63, 3.168], [8.064, 14.288, 13.003], [11.368, 5.849, 14.718], [13.271, 7.03, 11.213], [13.478, 2.018, 13.389], [5.064, 8.574, 6.744], [1.046, 4.54, 10.55], [0.806, 8.825, 6.556], [7.603, 2.36, 3.033], [9.638, 7.431, 0.011], [5.116, 10.568, 1.263], [7.314, 10.202, 11.642], [4.749, 0.659, 11.786], [12.081, 5.099, 10.671], [2.133, 11.645, 7.68], [11.981, 0.702, 5.816], [13.353, 7.078, 14.674], [8.404, 4.262, 13.277], [13.318, 8.496, 9.375], [4.271, 9.583, 3.202], [14.216, 7.003, 1.994], [2.869, 6.608, 4.397], [5.375, 11.534, 11.443], [5.031, 13.758, 6.636], [11.942, 0.345, 1.517], [10.613, 13.295, 8.399], [2.077, 3.267, 13.799], [1.4, 11.934, 0.245], [9.657, 12.522, 13.269], [9.389, 2.695, 6.592], [13.724, 14.118, 4.846], [2.852, 1.131, 4.617], [5.394, 9.938, 8.635], [10.433, 9.183, 9.914], [1.976, 9.278, 2.618], [7.983, 9.051, 3.325], [8.658, 0.968, 14.647], [4.489, 3.695, 9.671], [8.37, 5.764, 4.701], [8.212, 10.769, 13.749], [13.986, 0.943, 0.578], [11.341, 2.189, 2.877], [9.488, 3.365, 2.059], [4.338, 3.984, 13.769], [9.899, 12.152, 4.514], [12.208, 0.199, 8.043], [9.451, 7.661, 11.511], [3.421, 7.58, 10.609], [10.359, 6.078, 7.531], [14.259, 13.974, 11.548], [8.263, 0.59, 6.782], [9.338, 14.188, 10.065], [7.032, 3.654, 11.491], [14.718, 3.84, 7.569], [3.012, 7.552, 14.57], [7.685, 6.843, 10.192], [2.947, 0.461, 0.508], [2.16, 1.036, 8.599], [2.972, 13.938, 11.719], [6.785, 12.276, 6.12], [0.688, 10.79, 3.758], [0.221, 12.582, 2.083], [9.962, 2.529, 13.438], [12.335, 0.437, 12.119], [14.585, 4.649, 1.95], [11.01, 10.118, 1.51], [5.753, 6.433, 7.458], [0.173, 10.123, 14.17], [7.434, 0.42, 8.909], [4.122, 2.164, 7.943], [13.63, 12.283, 6.231], [4.999, 0.645, 3.605], [11.999, 4.816, 4.621], [0.876, 5.022, 12.825], [11.115, 9.979, 6.822], [13.023, 11.026, 13.434], [3.172, 12.584, 5.79], [8.889, 14.02, 3.485], [5.475, 12.746, 2.099], [7.745, 13.238, 1.603], [13.412, 11.837, 11.255], [6.489, 6.15, 1.067]]}}, "notes_on_the_results": {"why_null": "Values of tauc_gap_ev that aren't known to be sound are left out. Values of youngs_modulus_gpa, bulk_modulus_gpa and shear_modulus_gpa that aren't known to be sound are left out."}, "run_times": ["melt and quench on a learned NEP in LAMMPS, and an anneal on PET-MAD-S 1.6, of which only 4 hot melts are used here, 6 runs (97 to 104 atoms): 864 to 1,100 s each on 4 vCPUs (AMD EPYC, Intel Xeon).", "r²SCAN+rVV10 dynamics in the DFT code, for one of a quench's four stages, 16 runs (98 to 104 atoms): 163 to 216 s each on one H100.", "r²SCAN+rVV10 relaxation, 4 runs (98 to 104 atoms): 217 to 299 s each on 8 vCPUs (AMD EPYC, Intel Xeon).", "r²SCAN optical spectrum and HSE06 levels in the DFT code, 4 runs (98 to 104 atoms): 123 to 284 s each on 16 vCPUs (AMD EPYC, Intel Xeon).", "r²SCAN+rVV10 elastic constants in the DFT code, with the ions' moves proposed by the learned potential PET-MAD-S 1.6, 4 runs (98 to 104 atoms): 201 to 417 s each on 16 vCPUs (AMD EPYC, Intel Xeon).", "r²SCAN response to a field in the DFT code, 4 runs (98 to 104 atoms): 20 to 28 s each on one H100.", "r²SCAN+rVV10 force constants in the DFT code, along moves proposed by the learned potential PET-MAD-S 1.6, 4 runs (98 to 104 atoms): 130 to 321 s each on 16 vCPUs (AMD EPYC, Intel Xeon)."]}